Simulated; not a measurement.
{"formula": "Ag2AsSe2S", "space_group": "Cmc2_1", "property": "orbital make-up of the electronic states", "method": {"name": "r²SCAN+rVV10, with Löwdin's projections of the states", "program": "our DFT code", "known_error": "In our tests on 61 crystals, our DFT code and VASP agreed within 0.05 eV on a centre and 1 point on a share nine times in ten, but another choice of orbitals often changes a share by 10 to 60% of itself, and typically moves a centre by 0.1 eV, or by 0.3 for an early metal's d and 0.7 for a metal's p."}, "notes": ["Our DFT code projects the states on free atoms' orbitals, made orthogonal by Löwdin's method, and our own script averages over energy, so counts and shares are approximate.", "A shell's centre is the mean energy of the middle 80% of its filled states, over all its element's atoms, and its marks are the means around their 10% and 90% points. Its count includes its share of the bonds, so a formally empty shell has one too.", "Energies are from the Fermi level, and states are counted down to −12 eV, or −17 for As 4s, As 4p, Se 4p and S 3p. A shell may have gaps between its marks, so its centre is a mean and needn't be a level. Weight in a distant band can pull a mark far out, and the centre too.", "Densities of states are of both spins, and are converged to about 5%, except beside narrow peaks and in dips. Those at the Fermi level are averaged over about 0.1 eV, so beside a steep edge they take in its tail.", "The rest of the states lies in shells that aren't named, such as most elements' outer s, or in no orbital, as between the atoms. Most metals' empty p shells aren't projected on, so their neighbours' counts and shares take in part of that weight.", "These states are calculated without spin–orbit coupling, which would split Se 4p.", "The remaining notes are on the crystal's structure and ground state.", "r²SCAN+rVV10 puts Cu's and Ag's filled d levels too high, so such a compound's gap is typically 0.6 to 1.1 eV too narrow, and can close."], "values": {"filled_shells": {"Ag 4d": {"electrons_per_atom": 9.8, "centre_eV": -3.58, "lower_mark_eV": -4.7, "upper_mark_eV": -1.9}, "As 4s": {"electrons_per_atom": 1.7, "centre_eV": -11.57, "lower_mark_eV": -15.3, "upper_mark_eV": -4.4}, "As 4p": {"electrons_per_atom": 2.8, "centre_eV": null, "lower_mark_eV": null, "upper_mark_eV": -1.6}, "Se 4p": {"electrons_per_atom": 4.6, "centre_eV": -2.89, "lower_mark_eV": -5.5, "upper_mark_eV": -0.5}, "S 3p": {"electrons_per_atom": 4.5, "centre_eV": -3.55, "lower_mark_eV": -6.5, "upper_mark_eV": -0.8}}, "states_at_the_fermi_level_per_eV_per_atom": 0.27, "mean_states_per_eV_per_atom_in_ranges_from_the_fermi_level": {"−1.5 to 0 eV": 0.67, "−0.3 to 0 eV": 0.43, "0 to 0.3 eV": 0.22, "0 to 1.5 eV": 0.11}, "shares_at_the_fermi_level_percent": {"Se 4p": 50, "S 3p": 17, "Ag 4d": 14, "As 4s": 8, "As 4p": 7, "the rest": 5}, "states_at_the_fermi_level_per_eV_per_atom_of_its_element": {"Ag 4d": 0.12, "As 4s": 0.13, "As 4p": 0.11, "Se 4p": 0.41, "S 3p": 0.28}}, "structure": {"cell": {"a": 11.401, "b": 6.723, "c": 7.615}, "sites": [["Ag", "8b", 0.1406, 0.1612, 0], ["As", "4a", 0, 0.3666, 0.4345], ["Se", "8b", 0.166, 0.1835, 0.3338], ["S", "4a", 0, 0.3485, 0.795]], "relaxed_in": "r²SCAN+rVV10", "starting_structure": "a calculated one from the Alexandria database"}, "ground_state": {"method": "r²SCAN+rVV10", "program": "our DFT code", "energy_above_hull_meV_per_atom": 94, "magnetic_order": "none"}, "notes_on_the_results": {"notes": ["Part of As 4p lies far down, among the s bands, which pull its lower mark down to −13.1 eV, and can pull its centre too, which comes out at −5.25 eV, so neither is given as a value.", "Within 1.5 eV of the Fermi level the density of states, per eV and atom and averaged over about 0.1 eV, is highest (0.84) at −1.45 eV. Within 1.5 eV of the Fermi level it is lowest (0.000) at +1.40 eV."]}, "run_times": {"this_property": ["Our DFT code, r²SCAN+rVV10 single point with density of states (12 atoms, 180 k-points, 1,296-point k-mesh for the density of states): 86 s on 16 vCPUs (AMD EPYC)."]}}